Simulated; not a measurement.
{"formula": "U2RhIn8", "space_group": "P4/mmm", "property": "surface energy and work function", "of": {"face": "(1 1 3)", "termination": "2 In, with UIn at 0.15 Å beneath it as cut"}, "method": {"name": "r²SCAN on a slab", "program": "dft", "known_error": "In our r²SCAN tests on four faces of Fe and Ni, work functions were 0.25 to 1.0 eV too low, and Fe's mean surface energy matched measurement; other magnets' are untested."}, "notes": ["The slab was started in the crystal's magnetic order, and no other was tried at the face.", "Its f electrons can settle in other orbitals than the crystal's, which isn't checked directly. In our tests that moved a metal's surface energy by about 0.1 J/m², and made an oxide's far too high.", "The surface stress is rough: in our test on one face of a metal, it went from 0.8 to 1.9 N/m with the mesh and the thickness.", "The moments are sizes, for each element's outermost atoms, however deep those lie. Each is within a sphere whose radius is about 0.4 of its atom's shortest bond, so a change in that bond at the face changes the value by that alone.", "The cut breaks 15.6 In–In (2.96 to 3.30 Å), 11.7 U–In (3.25 to 3.29 Å) and 3.9 Rh–In (2.75 Å) bonds per nm², for the two new faces together.", "The slab is bare and stoichiometric. A learned potential (PET-OMat) chose its cut and starting positions, from which r²SCAN relaxed it. A reconstruction may have been missed, and no other thickness was tried.", "The values leave out spin–orbit coupling.", "The remaining notes are on the crystal's structure and ground state.", "A partly filled 5f shell has several states in r²SCAN, and a calculation can end in one that is up to 0.1 eV per atom above the lowest, with another gap and another ranking of the magnetic orders. In our tests, r²SCAN's volumes for metals with moments on uranium ran from 4% too small to 7% too large.", "DFT can miss strong correlation in the 5f bands of uranium, so the real states at the Fermi level may be quite different.", "r²SCAN can give a metal moments that are too large, or that the real one lacks, and can choose the wrong order."], "caution": "Some of these results are doubtful; see the notes after them.", "values": {"surface_energy_J_per_m2": 1.02, "work_function_eV": 4.04, "tensile_surface_stress_averaged_over_directions_N_per_m": 1.2, "outer_atoms_move_out_from_slab_middle_A": {"In": 0.12}, "moment_within_spheres_of_topmost_atoms_μB": {"U": 2.77}, "their_moment_within_spheres_in_the_crystal_μB": {"U": 2.61}}, "structure": {"cell": {"a": 4.634, "c": 12.2}, "sites": [["U", "2g", 0, 0, 0.3083], ["Rh", "1a", 0, 0, 0], ["In", "2e", 0, 0.5, 0.5], ["In", "2h", 0.5, 0.5, 0.3068], ["In", "4i", 0, 0.5, 0.1214]], "relaxed_in": "r²SCAN", "starting_structure": "a calculated one from the Materials Project", "slab": {"atoms": 66, "thickness_A": 15.3, "surface_cell": {"a": 6.55, "b": 16.01, "gamma": 101.8}}}, "ground_state": {"method": "r²SCAN", "program": "dft", "energy_above_hull_meV_per_atom": 0, "magnetic_order": "antiferromagnetic"}, "notes_on_the_results": {"notes": ["Those differ slightly, which adds to the error of any difference between the runs, and can by itself fail a check.", "The remaining notes are on the crystal's structure and ground state.", "The ground state's moments on uranium are the spins alone, without the orbital moments that spin–orbit coupling brings. The real moments on uranium, and their order, may be quite different, and in many such metals they vanish."]}, "run_times": {"this_property": ["The learned potential PET-OMat, first guess at the structure, which DFT may not use (22 atoms): 8 s on 4 vCPUs (AMD EPYC).", "The learned potential PET-OMat, screening and relaxations of candidate slabs, 3 runs (at most 96 atoms): from 42 s (1 face) to 3.0 min (10 faces) on 16 vCPUs, summing to 5.0 min.", "r²SCAN relaxation in a fixed cell, 2 runs (spin-polarised, cell with vacuum): 51 s (22 atoms, 36 k-points, 5 steps) and 31 min (66 atoms, 18 k-points, 9 steps) on 16 vCPUs (AMD EPYC).", "r²SCAN single point, 5 runs (spin-polarised): from 35 s (22 atoms, 81 k-points, cell with vacuum) to 16 min (66 atoms, 36 k-points, cell with vacuum) on 16 vCPUs (AMD EPYC), summing to 27 min.", "r²SCAN relaxation in a fixed cell, 2 runs (spin-polarised, cell with vacuum): 4.8 min (22 atoms, 36 k-points, 4 steps) and 1.7 h (66 atoms, 16 k-points, 5 steps) on 16 vCPUs (AMD EPYC).", "r²SCAN single point (22 atoms, 81 k-points, spin-polarised, cell with vacuum): 1.8 min on 16 vCPUs (AMD EPYC).", "r²SCAN single point (66 atoms, 36 k-points, spin-polarised, cell with vacuum): 54 min on 32 vCPUs (Intel Xeon).", "Together these used 75 vCPU-hours.", "These runs were for 4 cuts of its faces together."]}}